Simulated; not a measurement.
{"formula": "Zr2Pt", "space_group": "I4/mcm", "property": "relaxed structure and formation energy", "method": {"name": "r²SCAN", "program": "dft", "known_error": "On alloys and other crystals with few anions or none in our tests, it missed measured formation enthalpies by 0.05 eV per atom and volumes by 1.5% on average. Its competing phases and elements may have used any of our builds. Put on one zero, their energies agreed within 0.13 meV per atom in nine of ten, but about one magnetic run in fifty ended in another state."}, "notes": ["A learned potential took the relaxation's first steps, and DFT finished it. No distortion of lower symmetry was looked for, except any that an order of spins or orbitals brings, so the crystal may be unstable against one.", "The values with spin–orbit coupling rest on a further run, with no atom moved. All the others leave it out.", "The hull is built from a list of measured and predicted phases of these elements, in the same method. Most of those were relaxed by a learned potential and then loosely by DFT, which in a few left the potential's cell as it was.", "In our tests the cohesive energies of 22 transition metals missed by 0.4 eV per atom on average, and a compound carries its elements' errors in proportion.", "The states at the Fermi level are averaged over about 0.1 eV.", "The formation energy is relative to ω-Zr (lower in r²SCAN than its usual form) and fcc Pt."], "values": {"formation_energy_eV_per_atom": -0.825, "energy_above_hull_meV_per_atom": 0, "cohesive_energy_eV_per_atom": 6.51, "band_gap_eV": 0.0, "states_at_fermi_level_per_eV_per_atom": 0.99, "unenhanced_sommerfeld_coefficient_mJ_per_K2_per_mol_of_atoms": 2.33, "density_g_per_cm3": 10.29, "volume_Å3_per_atom": 20.3, "magnetic_order": "none", "formation_energy_with_spin_orbit_eV_per_atom": -0.828, "band_gap_with_spin_orbit_eV": 0.0, "states_at_fermi_level_with_spin_orbit_per_eV_per_atom": 1.0, "dimensions_of_bonding": 3, "is_polar": false, "nearest_neighbours_Å": {"Pt–Pt": 2.75, "Zr–Pt": 2.85}, "neighbours": {"Zr": "4 Pt at 2.85 Å and 11 Zr at 3.02 to 3.54 Å", "Pt": "2 Pt at 2.75 Å and 8 Zr at 2.85 Å"}, "lowest_mixture_of_other_formulas": [{"formula": "Zr3Pt", "space_group": "I-42m", "share_of_atoms": 0.667, "formation_energy_eV_per_atom": -0.63, "structure_is_from": "our own calculations"}, {"formula": "ZrPt", "space_group": "Cmcm", "share_of_atoms": 0.333, "formation_energy_eV_per_atom": -1.207, "structure_is_from": "the Materials Project"}], "energy_above_that_mixture_meV_per_atom": -3}, "structure": {"cell": {"a": 6.659, "c": 5.494}, "sites": [["Zr", "8h", 0.1601, 0.6601, 0], ["Pt", "4a", 0, 0, 0.25]], "relaxed_in": "r²SCAN", "before_relaxation": {"source": "a calculated one from the Alexandria database", "space_group": "I4/mcm", "cell": {"a": 6.696, "c": 5.49}, "sites": [["Zr", "8h", 0.1593, 0.6593, 0], ["Pt", "4a", 0, 0, 0.25]]}}, "notes_on_the_results": {"notes": ["Learned potentials relaxed some other structures of this formula and put them higher, and DFT didn't calculate them, so one may still be lower. The nearest are in space groups Fd-3m and I4/mmm, and are estimated to lie about 30 and 40 meV per atom higher.", "The relaxed crystal is itself among the listed phases, one built by analogy with a form of Zr₂Ni.", "No lower state came from starting with parallel or opposed spins."]}, "run_times": {"relaxation_and_ground_state": ["The learned potential PET-MAD, first guess at the structure, which DFT may not use (6 atoms): 11 s on 4 vCPUs (AMD EPYC).", "r²SCAN single point, 16 runs: from 8 s (6 atoms, 5×5×5 k-mesh, spin-polarised) to 32 s (12 atoms, 128 k-points, spin-polarised, light settings) on 4 vCPUs (AMD EPYC), summing to 4.0 min.", "r²SCAN relaxation (6 atoms, 7×7×7 k-mesh, 5 steps): 10 s on 4 vCPUs (AMD EPYC).", "r²SCAN single point with band energies (6 atoms, 7×7×7 k-mesh, bands at 163 k-points): 15 s on 4 vCPUs (AMD EPYC).", "r²SCAN single point with density of states (6 atoms, 192 k-points, 1,536-point k-mesh for the density of states): 15 s on 4 vCPUs (AMD EPYC).", "r²SCAN+SOC single point with density of states (6 atoms, 192 k-points, 1,536-point k-mesh for the density of states): 14 s on 16 vCPUs (AMD EPYC).", "Together these used 23 vCPU-minutes."]}}